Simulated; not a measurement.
{"formula": "KTaO3", "space_group": "Pm-3m", "property": "the elastic constants, and the bulk, shear and Young's moduli", "method": {"name": "small strains, starting from the crystal as relaxed in revPBE", "program": "our DFT code", "run_in": "revPBE", "as_run": ["Our DFT code strained the relaxed crystal, in revPBE."], "in_general": "The cell is strained slightly along each independent direction, its atoms are relaxed, and the elastic constants are read from the stresses, in the ground state's own method and magnetic order. The moduli are Hill's means for a dense polycrystal at 0 K. They say how a perfect crystal gives at first, and nothing of when it yields or breaks. Our DFT code, VASP or ABINIT gives the forces and stresses, and our own scripts fit the constants to them. Outside our DFT code they also relax the atoms, and they correct VASP's stress for its cutoff."}, "notes": ["Our DFT code strained the relaxed crystal, in revPBE."], "structure": {"cell": {"a": 4.047}, "sites": [["K", "1a", 0, 0, 0], ["Ta", "1b", 0.5, 0.5, 0.5], ["O", "3c", 0, 0.5, 0.5]], "relaxed_in": "revPBE", "starting_structure": "a measured one from the Crystallography Open Database"}, "values": {"bulk_modulus_in_GPa": 178, "shear_modulus_in_GPa": 119, "Young's_modulus_in_GPa": 292}, "notes_on_the_results": {"notes": ["Elastic constants in GPa (atoms relaxed under strains of about 1%): C₁₁ = 391, C₁₂ = 72.0, C₄₄ = 97.7.", "A polycrystal, by Hill's mean: bulk modulus 178 GPa, shear modulus 119 GPa, Young's modulus 292 GPa, Poisson's ratio 0.23."]}, "run_times": {"this_calculation": ["Our DFT code, revPBE relaxation in a fixed cell for the elastic constants, 2 runs (5 atoms, 256 k-points, 1 step): 2 s each on 4 vCPUs."]}}